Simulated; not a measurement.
{"film": "amorphous In–Al oxide (In:Al = 2:1)", "atoms_in_a_cell": {"In": 40, "Al": 20, "O": 90}, "method": "Plane-wave PAW calculations in our DFT code, on periodic amorphous cells of 52 to 72 metal atoms, which a learned potential quenched and r²SCAN relaxed. The other methods are single points there, and the nuclei are at rest. DD-PBE0 has 1/ε∞ of exact exchange, and HISS is a double range-separated hybrid. DD-RSH-CAM has Thomas and Fermi's range here, counting any filled outer d shells, which isn't fitted to ε(q) as the published method's is. In the gaps that share is 0.284 and that range 1.25 Å⁻¹, while for ε∞ DD-PBE0's share is 1.11 over r²SCAN's ε∞ of the cell. The structures are from the one k-point (¼, ¼, ¼), and the levels and masses from a 2×2×2 mesh that includes Γ. Permittivities are by perturbation theory, with the field on a shifted 2×2×2 mesh in r²SCAN, and at that one k-point in DD-PBE0, which lowered a hybrid's ε∞ by 1% in a cell of InGaZnO₄. The middle of the smooth cutoff is at 540 eV, or 510 in the hybrids and 570 in TASK, and the ageing's trials were at 330.", "film's_making": "The film is modelled by 6 cubic and periodic cells of 150 atoms, with no surface and no hydrogen of their own. They're fully oxidised (In at +3, Al at +3), so no cation dopes them, and they have no carriers. A learned potential cooled each from a melt, at 30 K/ps from 1,900 to 700 K, at no pressure. Its cations began mixed at random, and cells so small can't show whether they would separate. r²SCAN relaxed the cells to zero pressure, though a cube keeps a shear stress, mostly of 1 to 2 GPa, and aged them: it put a vacancy (neutral, and +2) or a proton at each O, or a hydride beside each metal atom, relaxed, undid that and relaxed again, and kept forms that were over 0.04 eV lower with no O–O or metal–metal bond. A wider search can still find lower ones. A sputtered or ALD film isn't made so, and its structure may differ.", "definitions": "The gap is from the highest filled level to the lowest empty one. The former is a localised tail state, so it isn't a Tauc gap. An edge's zero is the electrostatic potential within 0.5 Å of the O nuclei, less the free atom's, as a mean. It depends on the PAW datasets, so only changes between films in one method mean anything. Those aren't band offsets, since the zero moves with O's neighbours, as a core level does. The mass is the mean of three at the conduction band's minimum, with no carriers. The ions' part is harmonic and at fixed strain, and one soft mode can raise it greatly, so a film's is its cells' median. A metal atom is bonded to each O within 2.65 Å for In and 2.35 Å for Al. The number of atoms that a state is spread over is the inverse of the sum of their shares' squares. Bragg strength is the mean of the three largest |⟨exp(ik·r)⟩|², and crystal-like atoms are counted by Steinhardt's q₆, each for the more ordered of the cations and the anions. A cell that passed 0.35 or 25% was dropped.", "known_errors": "The following tests are of the same methods in amorphous In–Ga–Zn oxides, and not in this film. In one cell of InGaZnO₄, Γ alone gave gaps within 0.05 eV (1.1%) of this mesh's in r²SCAN, TASK, HSE06, PBE0, DD-RSH-CAM and G₀W₀, and finer meshes raised r²SCAN's ε∞ by 0.4%. G₀W₀'s gap there, at Γ, was 21% wider from HSE06 than from r²SCAN. Before any ageing, eight cells of InGaZnO₄ that were three times as large had mean gaps at Γ 11 ± 4% narrower in r²SCAN and 7 ± 2% in HSE06 than eight of 168 atoms (with standard errors). So the gap isn't converged in size, probably since a larger cell holds a deeper tail state. In r²SCAN those cells were 1.3 ± 0.8% denser, and their mean bonds 0.1 to 0.2% longer. For ten cells drawn at random across the films, r²SCAN in VASP (at 600 eV, with its own PAW datasets) gave gaps at Γ 1.2 to 2.7% narrower than our DFT code's, and pressures of 0.8 to 1.1 GPa, which our DFT code's stiffnesses turn into 0.8 to 1.2% more volume. With harder datasets, at 750 eV and Γ alone, one of them had −0.6 GPa.", "lab_check": "Measured amorphous oxides with Sn, Si or Mg were compared with the nearest of our films, or with a mean of two. Films with W, Al, Hf or any other added cation weren't checked, nor were any masses, edges or permittivities. Four densities, of In–Si and In–Sn oxides, were 7.2% off in r²SCAN (root mean square), and their changes by 60% of the measured ones, which misses our bars of 5 and 50%. In–Si's three were 5 to 9% too high and In–Sn's 4% too low, but they were measured in different ways. With no bar set, ours were 16 and 21% denser than an ALD Sn–Zn oxide and SnO₂ from solution. The peaks of nine In–O, Sn–O and Zn–O bond lengths were 0.8% off (root mean square), within our bar of 2%. Against six measured gaps of oxides with Sn or Mg, HSE06's were 17 to 45% too narrow (31% on average), which misses our bar of 15%, r²SCAN's 63% and TASK's 36%, while DD-RSH-CAM's were on average 18% too wide. HISS's and DD-PBE0's were 12 and 15% off, either way (root mean squares). No method gave the changes from film to film better than guessing none, though the papers' ways of reading a gap differ by about as much as their films do. A measured gap is an extrapolated onset, which leaves out the tail states that set these.", "cell": 1, "structure_in_r²SCAN": {"cube's_side_Å": 12.4821, "positions_Å": ["In 9.112 1.701 11.828", "In 8.352 4.972 10.325", "In 3.706 8.255 5.639", "In 12.031 1.835 5.219", "In 0.859 5.957 7.221", "In 2.014 11.983 7.290", "In 9.231 8.768 10.706", "In 4.675 11.663 0.551", "In 8.275 11.945 8.888", "In 6.510 7.781 8.552", "In 0.675 4.154 0.509", "In 3.084 8.118 8.986", "In 9.330 9.947 3.835", "In 3.689 4.530 5.834", "In 6.105 9.634 2.957", "In 8.357 0.595 5.466", "In 5.019 10.635 9.373", "In 8.266 7.434 1.238", "In 2.986 2.282 8.646", "In 8.733 4.114 1.354", "In 5.798 1.585 7.155", "In 11.883 0.752 9.471", "In 9.670 2.832 7.452", "In 1.539 7.772 11.845", "In 4.687 4.734 9.299", "In 6.445 10.616 6.345", "In 5.798 1.058 10.319", "In 9.890 6.735 8.369", "In 3.812 3.669 2.544", "In 10.704 11.351 6.723", "In 10.127 4.341 4.318", "In 3.064 2.183 11.873", "In 7.247 5.155 6.719", "In 2.990 10.883 3.975", "In 3.512 7.243 2.067", "In 12.117 9.848 9.600", "In 0.876 4.911 3.677", "In 10.269 11.514 0.277", "In 7.996 0.437 2.151", "In 1.616 10.780 0.841", "Al 11.068 6.511 2.349", "Al 6.725 3.391 4.479", "Al 1.808 4.985 10.321", "Al 11.787 11.439 3.190", "Al 5.493 0.610 3.783", "Al 2.894 1.457 5.228", "Al 12.430 0.988 12.481", "Al 11.268 7.372 5.293", "Al 5.877 5.346 12.420", "Al 5.741 6.242 3.999", "Al 11.315 8.935 1.075", "Al 11.682 4.177 9.780", "Al 11.097 2.005 2.370", "Al 5.772 2.370 1.035", "Al 0.759 8.810 3.551", "Al 8.113 7.832 5.479", "Al 2.239 12.089 10.416", "Al 4.796 8.461 12.162", "Al 0.989 9.263 6.507", "Al 7.216 10.444 11.961", "O 1.594 5.784 11.915", "O 5.129 3.957 0.721", "O 5.713 3.477 5.978", "O 7.741 8.697 12.135", "O 7.500 2.216 0.967", "O 7.050 1.728 3.969", "O 3.573 0.871 10.152", "O 4.997 1.907 2.531", "O 2.486 8.389 3.646", "O 2.300 10.314 5.922", "O 5.413 7.554 2.883", "O 3.171 4.164 7.752", "O 5.802 5.911 7.989", "O 12.417 12.021 1.016", "O 9.745 8.093 4.912", "O 4.784 8.704 10.378", "O 2.959 11.213 11.792", "O 4.414 6.353 5.164", "O 11.065 10.772 4.753", "O 10.772 9.693 11.902", "O 1.274 8.538 9.973", "O 12.371 5.442 1.849", "O 6.059 12.359 8.504", "O 3.082 6.171 9.683", "O 4.785 9.874 4.671", "O 9.248 3.754 11.829", "O 5.845 11.450 11.195", "O 7.417 9.373 5.028", "O 11.041 3.588 6.080", "O 3.616 1.217 6.863", "O 4.985 6.798 0.190", "O 0.877 10.554 3.215", "O 1.877 7.866 7.149", "O 12.045 2.404 0.941", "O 0.574 5.053 8.976", "O 11.486 6.015 4.205", "O 1.678 5.299 5.519", "O 4.537 8.540 7.542", "O 0.530 9.049 0.585", "O 8.140 11.575 0.499", "O 10.710 10.369 2.111", "O 5.278 2.637 8.944", "O 8.616 4.557 8.188", "O 8.271 10.598 10.466", "O 3.275 11.176 1.986", "O 9.471 5.680 2.601", "O 6.263 4.872 10.762", "O 1.259 1.027 8.524", "O 0.100 10.417 7.475", "O 10.442 0.935 6.252", "O 5.666 9.741 0.647", "O 5.000 1.288 12.363", "O 6.019 11.857 2.554", "O 10.458 5.426 9.917", "O 8.233 3.993 5.207", "O 5.790 4.543 3.476", "O 1.399 0.992 11.532", "O 8.204 7.285 7.143", "O 2.382 3.066 1.110", "O 3.020 3.047 4.492", "O 7.922 1.141 10.268", "O 0.372 3.738 10.994", "O 3.788 0.312 4.282", "O 10.349 7.445 0.908", "O 7.478 5.626 0.647", "O 3.038 3.660 10.399", "O 6.677 9.829 8.275", "O 12.139 3.199 3.603", "O 11.923 8.084 2.685", "O 2.736 5.450 2.709", "O 1.306 0.777 5.594", "O 0.527 11.522 10.237", "O 7.940 1.686 7.206", "O 10.489 11.821 8.768", "O 11.397 6.731 6.916", "O 11.596 0.673 3.430", "O 8.672 11.922 3.797", "O 8.180 7.082 9.806", "O 7.172 6.490 4.924", "O 8.024 8.975 2.533", "O 11.019 2.673 9.077", "O 2.981 11.034 8.951", "O 3.157 8.538 0.452", "O 0.159 8.477 5.191", "O 10.578 8.594 9.146", "O 9.896 0.928 1.268", "O 10.988 0.708 11.399", "O 9.636 2.939 2.822", "O 8.533 11.343 6.814", "O 6.124 0.039 5.543"], "greatest_shear_stress_from_being_held_cubic_GPa": 1.8}, "network_in_r²SCAN": {"percent_of_atoms_by_their_number_of_bonds": {"In": {"4": 8, "5": 50, "6": 42}, "Al": {"4": 60, "5": 40}, "O": {"3": 64, "4": 36}}, "bonds'_quartiles_Å": {"In–O": [2.093, 2.152, 2.231], "Al–O": [1.755, 1.78, 1.828]}, "percent_of_linked_polyhedra_that_share": {"a corner": 78, "an edge": 21, "a face": 1}, "radius_of_a_cell's_widest_void_to_the_nuclei_Å": 2.7, "Bragg_strength": 0.14, "percent_of_crystal-like_atoms": 2, "mean_Bader_charges_e": {"In": 1.95, "Al": 2.58, "O": -1.44}}, "edge_states_in_HSE06": {"highest_filled": {"atoms_that_it_is_spread_over": 7, "percent_on": {"In": 4, "Al": 1, "O": 95}}, "lowest_empty": {"atoms_that_it_is_spread_over": 122, "percent_on": {"In": 40, "Al": 6, "O": 54}}}, "warnings_on_these_values": ["permittivities: soft_polar_mode", "DD-PBE0's ε∞: coarse_field_mesh"], "values": {"gap, in eV": {"r²SCAN": 1.71, "TASK": 2.71, "HSE06": 2.71, "HISS": 3.64, "DD-PBE0": 3.73, "DD-RSH-CAM": 4.44}, "valence edge against a reference at the O atoms, in eV": {"r²SCAN": -10.57, "TASK": -11.14, "HSE06": -11.31, "HISS": -12.36, "DD-PBE0": -11.96, "DD-RSH-CAM": -12.7}, "conduction edge against a reference at the O atoms, in eV": {"r²SCAN": -8.86, "TASK": -8.43, "HSE06": -8.6, "HISS": -8.72, "DD-PBE0": -8.23, "DD-RSH-CAM": -8.27}, "electron's effective mass, in m₀": {"r²SCAN": 0.274, "TASK": 0.332, "HSE06": 0.289}, "optical permittivity ε∞": {"r²SCAN": 3.81, "DD-PBE0": 3.46}, "ions' part of the static permittivity": {"r²SCAN": 10.9}, "density, in g/cm³": {"r²SCAN": 5.61}, "mean In–O bond, in Å": {"r²SCAN": 2.175}, "mean Al–O bond, in Å": {"r²SCAN": 1.812}, "mean number of bonds of In": {"r²SCAN": 5.35}, "mean number of bonds of Al": {"r²SCAN": 4.4}, "mean number of bonds of O": {"r²SCAN": 3.36}}, "ageing_in_r²SCAN": {"trials": 514, "distinct_lower_forms_found,_summed_over_their_rounds": 2, "lower_forms_taken": 1, "each_cell's_fall_in_energy_eV": [0.25], "like_trials_afterwards_at_random_sites": 24, "falls_of_over_0.04_eV_in_those": []}, "note_on_the_runs": "A run of the ageing, or of its test, holds up to about 50 relaxations, of which only the longest gives the steps and atoms below. A figure in a warning there is one run's.", "run_times": ["anneals by molecular dynamics, and relaxations with a learned potential, and not DFT, 3 runs (150 atoms): 98 to 925 s each on one shared H100.", "r²SCAN relaxation of the atoms and the volume, in our DFT code, 2 runs (150 atoms): 33 to 41 s each on 16 vCPUs (AMD EPYC).", "rough r²SCAN relaxations that age the cell, in our DFT code, 172 runs (149 to 151 atoms): 104 to 1,444 s each on 8 vCPUs (AMD EPYC, Intel Xeon).", "r²SCAN relaxations of the ageing's lower forms, in our DFT code (150 atoms): 49 s on 16 vCPUs (AMD EPYC).", "permittivities by perturbation theory, in r²SCAN and then DD-PBE0, in our DFT code (150 atoms): 61 s on one H100.", "single points in r²SCAN, TASK, HSE06, HISS, DD-PBE0, DD-RSH-CAM, with the search for lower states, in our DFT code (150 atoms): 2,261 s on 32 vCPUs (Intel Xeon).", "effective masses by perturbation theory, in r²SCAN, TASK and HSE06, in our DFT code (150 atoms): 234 s on 32 vCPUs (Intel Xeon).", "r²SCAN relaxations that test the cell's ageing, in our DFT code (150 atoms): 2,093 s on 16 vCPUs (Intel Xeon)."]}